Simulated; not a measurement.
{"formula": "BaNb2O3(PO4)2", "space_group": "R-3c", "property": "lattice thermal conductivity", "of": {"temperature_K": 300}, "method": {"name": "the phonons' Boltzmann equation with three-phonon, four-phonon and isotope scattering, and wave-like tunnelling between branches, on forces from r²SCAN", "program": "The DFT code, phono3py 4.13 and FourPhonon 1.3, with our own scripts for the force constants", "known_error": "In our test of r²SCAN near 300 K on 44 crystals that are bonded in three dimensions, it lay typically 13% above single crystals' measured values and 50% above polycrystals', and one in ten was off by a factor of 2."}, "notes": ["The crystal is taken as perfectly ordered, and any mixing of its elements on one kind of site, as in a solid solution, would usually lower the conductivity, and greatly if their masses differ widely.", "The conductivity is a mean over directions, for the perfect lattice as it is at 0 K, whether or not that survives to this temperature.", "The force constants were fitted to the forces in 46 randomly displaced supercells, with Born charges found by perturbation theory with r²SCAN.", "The strongest bonds set the cubic forces' share, which says little of a loosely held atom.", "The carriers' medians are weighted by the heat that each mode carries, and that of the free path needn't be the product of the other two. These medians follow whichever modes still carry the heat, so more scattering can raise them.", "Branches are counted from the lowest at each wavevector.", "The phonons' mesh has 147 wavevectors, and a listed mode's share of the heat is that of all its equivalent wavevectors together. The modes nearest Γ also stand for the longer waves that the mesh misses, so their shares, and those of the lowest frequencies, depend on the mesh. The four-phonon rates are sampled at random, so the lifetime and share of a mode that is scattered mostly that way can be far off.", "Tunnelling between branches is in the conductivity, and is left out of the shares of the heat and of the medians.", "The grains' walls are taken to scatter every phonon. The values by axis within one grain have the bulk crystal's tunnelling.", "An element's sites are numbered in the order in which the structure lists them.", "Wavevectors q are in the reciprocal axes of the conventional cell.", "The remaining notes are on the crystal's structure and ground state.", "In a wide-gap oxide of Ti, V, Nb, Ta, Mo or W, the gap in r²SCAN is typically 0 to 15% below the measured edge of absorption, by our tests."], "values": {"conductivity_W_per_m_K": 1.5, "conductivity_by_axis_W_per_m_K": {"a": 1.7, "b": 1.7, "c": 1.2}, "isotopically_pure_conductivity_W_per_m_K": 1.5, "conductivity_in_100_nm_grains_W_per_m_K": 1.4, "conductivity_by_axis_within_one_100_nm_grain_W_per_m_K": {"a": 1.6, "b": 1.6, "c": 1.1}, "frequency_below_which_heat_is_carried_in_100_nm_grains_cm-1": {"50%": 84, "90%": 418}, "percent_of_heat_by_the_lowest_three_branches_in_100_nm_grains": 31, "lattice_thermal_diffusivity_mm2_per_s": 0.74, "isochoric_heat_capacity_MJ_per_m3_K": 2.08, "heat_carriers": {"median_free_path_nm": 3.8, "median_speed_km_per_s": 2.1, "median_lifetime_ps": 1.9, "percent_of_heat_capacity_that_carries_half_the_heat": 2.6}, "frequency_below_which_heat_is_carried_cm-1": {"50%": 73, "90%": 398}, "percent_of_heat_by_frequency_cm-1": {"0 to 100": 63, "100 to 200": 14, "200 to 300": 8, "300 to 400": 5, "400 to 500": 2, "500 to 600": 1, "600 to 700": 2, "700 to 800": 1, "over 800": 5}, "percent_of_heat_by_branch": {"1": 16, "2": 14, "3": 7, "4": 7, "5": 2, "6": 2, "7 to 96": 52}, "modes_that_carry_the_most_heat": [{"branch": 2, "at": "q = (1/7, 0, 0)", "equivalent_wavevectors": 6, "frequency_cm-1": 35, "speed_km_per_s": 2.5, "lifetime_ps": 11, "percent_of_heat": 5.5}, {"branch": 1, "at": "q = (1/7, 0, 0)", "equivalent_wavevectors": 6, "frequency_cm-1": 34, "speed_km_per_s": 3.2, "lifetime_ps": 6.3, "percent_of_heat": 5.0}, {"branch": 1, "at": "q = (1/7, 0, 1)", "equivalent_wavevectors": 6, "frequency_cm-1": 38, "speed_km_per_s": 3.1, "lifetime_ps": 7.0, "percent_of_heat": 4.4}, {"branch": 2, "at": "q = (0, 1/7, 1)", "equivalent_wavevectors": 6, "frequency_cm-1": 36, "speed_km_per_s": 2.2, "lifetime_ps": 10, "percent_of_heat": 3.2}, {"branch": 4, "at": "q = (1/7, 0, 0)", "equivalent_wavevectors": 6, "frequency_cm-1": 50, "speed_km_per_s": 3.3, "lifetime_ps": 3.5, "percent_of_heat": 3.2}, {"branch": 3, "at": "q = (0, 0, 1)", "equivalent_wavevectors": 2, "frequency_cm-1": 27, "speed_km_per_s": 4.7, "lifetime_ps": 10, "percent_of_heat": 2.9}, {"branch": 1, "at": "q = (0, 0, 1)", "equivalent_wavevectors": 2, "frequency_cm-1": 19, "speed_km_per_s": 3.1, "lifetime_ps": 18, "percent_of_heat": 2.2}, {"branch": 2, "at": "q = (0, 0, 1)", "equivalent_wavevectors": 2, "frequency_cm-1": 19, "speed_km_per_s": 3.1, "lifetime_ps": 18, "percent_of_heat": 2.2}], "heat_capacity_weighted_anharmonic_linewidth_percent_of_frequency": 3.8, "cubic_forces_at_classical_thermal_displacements_percent_of_harmonic": 13, "four_phonon_percent_of_heat_carrying_phonons_scattering": 18, "tunnelling_percent_of_conductivity": 32}, "structure": {"cell": {"a": 5.089, "c": 59.069}, "sites": [["Ba", "6b", 0, 0, 0], ["Nb", "12c", 0, 0, 0.0656], ["P", "12c", 0, 0, 0.2009], ["O", "12c", 0, 0, 0.1754], ["O", "18e", 0.3856, 0, 0.25], ["O", "36f", 0.0138, 0.4339, 0.3765]], "relaxed_in": "r²SCAN", "starting_structure": "a calculated one from the Materials Cloud three-dimensional crystals database, as copied in the data set Massive Atomic Diversity"}, "ground_state": {"method": "r²SCAN", "program": "dft", "energy_above_hull_meV_per_atom": 0, "magnetic_order": "none"}, "notes_on_the_results": {"notes": ["The conductivity would be 18% higher without four-phonon scattering, and 1% lower in the relaxation-time approximation.", "Our own correction for the longest sound waves, which phono3py's mesh samples poorly, gives 8% of the conductivity.", "Tunnelling isn't calculated again for the mean values without four-phonon scattering, with one isotope of each element and in grains, but is held at 0.49 W/(m K).", "By the fitted force constants, the lowest optical mode at Γ is 46 cm⁻¹, moving the atoms mostly perpendicular to c, with 53% of its kinetic energy on Nb, 35% on O (25% on O3) and 12% on P; and the lowest mode of the waves that double the cell, at q = (0, 0, 3/2), is 27 cm⁻¹, moving the atoms mostly perpendicular to c, with 33% of its kinetic energy on Nb, 30% on O (19% on O3), 26% on Ba and 11% on P. Under 40 cm⁻¹ the fit can be off by tens of cm⁻¹, and can hide a weak instability.", "A separate calculation of its harmonic spectrum, by frozen waves, found no imaginary mode at its own wavevectors."]}, "run_times": {"this_property": ["Drawing of randomly displaced supercells: 2 s on 4 vCPUs (Intel Xeon).", "r²SCAN single point, 50 runs: from 11 s (96 atoms, 3 k-points) to 41 s (160 atoms, 4 k-points) on 16 vCPUs (AMD EPYC), summing to 19 min.", "r²SCAN DFPT permittivity and Born charges with their ground state (32 atoms, 25 k-points, further k-points of its own for the field's response): 33 s on 16 vCPUs (AMD EPYC).", "phono3py and FourPhonon, phonon Boltzmann transport with three-phonon scattering and randomly sampled four-phonon processes, after a fit of force constants to given forces (32 atoms, 147 three-phonon q-points): 5.0 min on 16 vCPUs (Intel Xeon).", "Together these used 6.5 vCPU-hours."]}}